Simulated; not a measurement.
{"formula": "Bi2WO6", "space_group": "Pca2_1", "property": "each d shell's own U and V, and the gap and moments with them", "method": {"name": "linear response for U and V, starting from the crystal as relaxed in r²SCAN", "program": "dft", "settings": {"element": "W"}, "run_in": "PBEsol+U+V", "as_run": ["The DFT code calculated U and V by linear response in PBEsol, without spin and with no atom moved, and repeated that until they were self-consistent."], "by_quantity": ["band gap: PBEsol with its own U and V"], "in_general": "U, the repulsion within a d shell, and V, that with the ligands' p shells, come from their occupations' response to shifted levels, self-consistently in PBEsol, on the ground state's structure and magnetic order. A U belongs to its functional and orbitals, here the 2+ ions'. Gaps missed measured ones by 0.7 eV on average. A 3d oxide's valence top can be falsely O p, as in LiCoO₂. The DFT code calculates the states, their responses and each U and V. Our own scripts take means, gaps and orbitals' shares from its outputs, and the middle of any V that it gives only as a range.", "caveats": ["U and V are calculated, but the orbitals on which they act were chosen here partly for giving gaps nearer to some measured ones, perhaps including this crystal's."]}, "notes": ["The DFT code calculated U and V by linear response in PBEsol, without spin and with no atom moved, and repeated that until they were self-consistent."], "structure": {"cell": {"a": 5.48, "b": 16.569, "c": 5.5}, "sites": [["Bi", "4a", 0.0228, 0.0768, 0], ["Bi", "4a", 0.0242, 0.5768, 0.4917], ["W", "4a", -0.0042, 0.7503, 0.0297], ["O", "4a", 0.0701, 0.1422, 0.6092], ["O", "4a", 0.0755, 0.643, 0.0977], ["O", "4a", 0.2149, 0.7694, 0.7952], ["O", "4a", 0.2283, 0.2688, 0.8498], ["O", "4a", 0.2356, 1.0003, 0.2863], ["O", "4a", 0.2352, 0.5005, 0.7766]], "relaxed_in": "r²SCAN", "starting_structure": "a measured one from the Crystallography Open Database"}, "values": {"mean_U_by_linear_response_in_eV": 4.09, "mean_V_to_the_ligands_by_linear_response_in_eV": 1.12, "band_gap_by_PBEsol+U+V_in_eV": 2.88, "largest_moment_of_an_atom_by_PBEsol+U+V_in_μB": 0, "d_share_of_the_valence-band_top_by_PBEsol+U+V_in_%": 1}, "notes_on_the_results": {"notes": ["U: W 4.09 eV. V: W–O 1.17 eV at 1.79 Å and 0.98 eV at 2.18 Å, with 0.96 to 1.23 eV at lengths between.", "Raising the d levels of one W atom drives electrons out of its shell at 0.417 per eV with the potential held, and at 0.168 once the other electrons have responded. U is roughly the difference of those two rates' reciprocals.", "Occupations of the natural d orbitals, out of 1: W, 3.58 electrons, 0.39, 0.36 × 3, 0.33 of each spin.", "Band gap: U and V give 2.88 eV, the same U alone gives 2.47 eV, and plain PBEsol gives 2.24 eV.", "Within 0.3 eV of the k-mesh's band edges, the valence band is 80% O p and 19% other orbitals, and the conduction band 37% W d, 15% O p and 48% other orbitals. Here d is counted on the 2+ ions' orbitals, and the other orbitals are all the rest, such as s bands and the other cations' empty shells."]}, "run_times": {"this_calculation": ["PBEsol+U+V self-consistent Hubbard parameters by DFPT with ground states and bands (36 atoms, 9 k-points, 9-point q-mesh): 32 min on 32 vCPUs (Intel Xeon)."]}}